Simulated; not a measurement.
{"formula": "CuI", "space_group": "P-3m1", "property": "Seebeck coefficient against doping and temperature", "of": {"carriers": "holes"}, "method": {"name": "Boltzmann equation at a constant relaxation time, on HSE06's bands with spin–orbit coupling, as our own script fitted them to its levels and r²SCAN's", "program": "The DFT code and BoltzTraP2 26.3.1", "known_error": "In our only tests with gaps over 1 eV in r²SCAN, on three oxides and TiCoSb, whose gaps reach 2.2 eV, it fell short of all 14 measured coefficients, typically by a third."}, "notes": ["BoltzTraP2 interpolated the bands from 97 k-points that symmetry leaves distinct, and misses further points near the edges by about 1 meV.", "Each mass is that of one parabolic band with as many holes and the same conductivity or Seebeck coefficient.", "The values without an axis are for grains of all orientations side by side.", "While one sign of carrier conducts, the coefficient depends on how the relaxation time changes with energy, and not on its length. The second set of values has scattering in proportion to the density of states, which in doped crystals missed measurements by more, nearly always falling short, and sometimes had the wrong sign.", "Doping only moves the Fermi level in the static crystal's bands, which is crude at 10²¹ per cm³. Phonon drag and polarons are left out, and whether the crystal can be so doped or so heated isn't calculated.", "The remaining notes are on the crystal's structure and ground state.", "r²SCAN binds monovalent Cu in halides too weakly against divalent Cu and the metal, by 0.3 to 0.5 eV for each Cu atom in our tests against measurement. So it makes the real CuCl, CuBr and CuI unstable, and halides with less Cu too stable.", "r²SCAN+rVV10 puts Cu's and Ag's filled d levels too high, so such a compound's gap is typically 1 to 2 eV too narrow, and can close.", "With spin–orbit coupling a gap in r²SCAN+rVV10 is usually too narrow, so it needn't be nearer the real one than the gap without."], "caution": "Some of these results are doubtful; see the notes after them.", "structure": {"cell": {"a": 4.095, "c": 7.211}, "sites": [["Cu", "2d", "1/3", "2/3", 0.0927], ["I", "2d", "1/3", "2/3", 0.7356]], "relaxed_in": "r²SCAN+rVV10", "starting_structure": "a calculated one from the Open Quantum Materials Database"}, "values": {"net_doping_per_cm3": [1e+18, 1e+19, 1e+20, 1e+21], "seebeck_coefficient_microvolt_per_K": {"300 K": [449, 256, 99, 41], "600 K": [558, 362, 184, 81], "900 K": [636, 438, 252, 119]}, "seebeck_coefficient_with_scattering_by_density_of_states_microvolt_per_K": {"300 K": [384, 194, 41, 12], "600 K": [479, 283, 104, 22], "900 K": [543, 346, 158, 38]}, "seebeck_coefficient_by_axis_microvolt_per_K": {"a": {"300 K": [448, 255, 98, 36], "600 K": [555, 359, 180, 73], "900 K": [628, 431, 244, 111]}, "c": {"300 K": [460, 268, 114, 69], "600 K": [593, 397, 223, 119], "900 K": [689, 492, 305, 156]}}, "conductivity_over_relaxation_time_1e18_per_ohm_m_s": {"300 K": [0.043, 0.42, 3.4, 18], "600 K": [0.032, 0.32, 2.8, 18], "900 K": [0.025, 0.25, 2.3, 17]}, "conductivity_over_relaxation_time_by_axis_1e18_per_ohm_m_s": {"a": {"300 K": [0.059, 0.58, 4.6, 22], "600 K": [0.043, 0.43, 3.7, 22], "900 K": [0.033, 0.33, 3.1, 21]}, "c": {"300 K": [0.011, 0.11, 0.95, 8.9], "600 K": [0.0094, 0.094, 0.9, 9.4], "900 K": [0.0092, 0.092, 0.91, 9.5]}}, "fermi_level_below_the_valence_band_top_eV": {"300 K": [-0.07, -0.01, 0.09, 0.29], "600 K": [-0.21, -0.09, 0.05, 0.28], "900 K": [-0.38, -0.2, -0.01, 0.25]}, "conductivity_mass_in_electron_masses": {"300 K": [0.65, 0.67, 0.83, 1.6], "600 K": [0.88, 0.89, 1.0, 1.6], "900 K": [1.1, 1.1, 1.2, 1.7]}, "seebeck_mass_in_electron_masses": {"300 K": [0.71, 0.71, 0.77, 1.4], "600 K": [0.83, 0.84, 0.9, 1.4], "900 K": [1.0, 1.0, 1.1, 1.5]}, "highest_power_factor_over_relaxation_time_1e10_W_per_m_K2_s": {"300 K": 3.6, "600 K": 12, "900 K": 24}, "doping_at_that_power_factor_per_cm3": {"300 K": 4e+19, "600 K": 1e+21, "900 K": 1e+21}, "seebeck_coefficient_at_that_power_factor_microvolt_per_K": {"300 K": 146, "600 K": 81, "900 K": 119}, "with_a_coefficient_of_at_least_100_microvolt_per_K": {"highest_power_factor_over_relaxation_time_1e10_W_per_m_K2_s": {"600 K": 11}, "doping_at_that_power_factor_per_cm3": {"600 K": 5e+20}, "seebeck_coefficient_at_that_power_factor_microvolt_per_K": {"600 K": 101}}, "gap_of_these_bands_eV": 2.64}, "ground_state": {"method": "r²SCAN+rVV10", "program": "dft", "energy_above_hull_meV_per_atom": 13, "magnetic_order": "none"}, "notes_on_the_results": {"notes": ["The bands are r²SCAN's, corrected by a fit to HSE06's own levels at 43 k-points. Near the edges the fit misses a point that is left out of it by about 2 meV, on average.", "The bands have a gap of 2.64 eV, against a gap of 1.91 eV in r²SCAN with spin–orbit coupling.", "Within 0.3 eV of their top, the valence bands have maxima at Γ (one valley).", "The highest power factor is sought among the dopings of 10¹⁷ to 10²¹ per cm³ that give the coefficient the carriers' own sign, and leave the Fermi level within 0.5 eV of the gap. At 600 and 900 K it is still rising at one of those limits. At 600 K its coefficient is under 100 μV/K in size, so the carriers' own conduction of heat would leave a poor thermoelectric."]}, "run_times": {"this_property": ["r²SCAN single point, 2 runs (4 atoms): 6 s (144 k-points) and 7 s (405 k-points) on 4 vCPUs (AMD EPYC).", "r²SCAN single point with band energies, 2 runs (4 atoms, 144 k-points): 5 s (bands at 3 k-points) and 7 s (bands at 69 k-points) on 4 vCPUs (AMD EPYC).", "r²SCAN+SOC single point with band energies, 5 runs (4 atoms, 144 k-points): from 11 s (bands at 5 k-points) to 36 s (bands at 50 k-points) on 4 vCPUs (Intel Xeon), summing to 2.0 min.", "Gaussian-process model of a hybrid's correction to the bands, 3 runs: 1 s each on 4 vCPUs (AMD EPYC), summing to 3 s.", "HSE06+SOC single point with band energies, 2 runs (4 atoms, 75 k-points, light settings): 69 s (bands at 18 k-points) and 72 s (bands at 13 k-points) on 16 vCPUs (Intel Xeon).", "BoltzTraP2, band interpolation and Boltzmann transport (4 atoms, 6 bands, 97 irreducible k-points): 6 s on 4 vCPUs (AMD EPYC).", "BoltzTraP2, band interpolation and search for valleys (4 atoms, 6 bands, 97 irreducible k-points): 3 s on 4 vCPUs (AMD EPYC).", "Together these used 48 vCPU-minutes."]}}